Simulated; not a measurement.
{"formula": "C13H12O5", "space_group": "P2_1", "property": "electric field gradients and quadrupole couplings", "method": {"name": "r²SCAN+rVV10", "program": "dft", "known_error": "In our tests on 74 crystals, 83 quadrupole couplings of various elements lay typically 10% from the measured ones, and within 25% four times in five, though small ones can be far off."}, "notes": ["The gradients are for atoms at rest. Vzz is the tensor's principal value of largest size. A coupling is the size of eQVzz/h, for the isotope's tabulated quadrupole moment Q (Stone, IAEA, INDC(NDS)-0833, 2021). A site's number counts its element's sites in the structure's order.", "Our tests had no ²H. Where water or a CH₃, NH₃ or NH₄ group turns, a measured coupling is an average, and can be far smaller.", "The remaining notes are on the crystal's structure and ground state.", "In a crystal of molecules, the gap in r²SCAN+rVV10 was typically 35 to 45% narrower than by G₀W₀ in our tests."], "caution": "Some of these results are doubtful; see the notes after them.", "structure": {"cell": {"a": 6.799, "b": 7.984, "c": 10.517, "beta": 102.34}, "sites": [["C", "2a", 0.0229, 0.0048, 0.3151], ["C", "2a", 0.0715, 0.7804, 0.0265], ["C", "2a", 0.0934, 0.8634, 0.1441], ["C", "2a", 0.0771, 0.6024, 0.5955], ["C", "2a", 0.0681, 0.422, 0.8048], ["C", "2a", 0.1251, 0.2583, 0.0427], ["C", "2a", 0.1833, 0.0126, 0.7626], ["C", "2a", 0.2042, 0.7397, 0.6742], ["C", "2a", 0.2249, 0.9915, 0.326], ["C", "2a", 0.2127, 0.5, 0.5276], ["C", "2a", 0.2649, 0.3955, 0.875], ["C", "2a", 0.2901, 0.3141, 0.9939], ["C", "2a", 0.3768, 0.5086, 0.3524], ["H", "2a", 0.0374, 0.1634, 0.4789], ["H", "2a", 0.073, 0.0534, 0.8171], ["H", "2a", 0.2, 0.7356, 0.9905], ["H", "2a", 0.152, 0.1971, 0.1366], ["H", "2a", 0.3212, 0.9719, 0.8281], ["H", "2a", 0.2145, 0.1128, 0.6996], ["H", "2a", 0.2903, 0.4066, 0.2987], ["H", "2a", 0.3509, 0.0416, 0.3955], ["H", "2a", 0.3931, 0.4372, 0.8375], ["H", "2a", 0.4112, 0.6045, 0.2873], ["H", "2a", 0.4398, 0.2915, 0.0518], ["H", "2a", 0.4865, 0.9575, 0.5871], ["O", "2a", 0.0919, 0.8745, 0.682], ["O", "2a", 0.2725, 0.9045, 0.2249], ["O", "2a", 0.2579, 0.5914, 0.4316], ["O", "2a", 0.2731, 0.3596, 0.5557], ["O", "2a", 0.38, 0.724, 0.726]], "relaxed_in": "r²SCAN+rVV10", "starting_structure": "a measured one from the Crystallography Open Database"}, "values": {"sites": {"C1": {"Vzz_1e21_V_per_m2": -1.12, "asymmetry": 0.7}, "C2": {"Vzz_1e21_V_per_m2": 2.2, "asymmetry": 0.3}, "C3": {"Vzz_1e21_V_per_m2": -3.54, "asymmetry": 0.65}, "C4": {"Vzz_1e21_V_per_m2": -1.26, "asymmetry": 0.28}, "C5": {"Vzz_1e21_V_per_m2": 1.96, "asymmetry": 0.5}, "C6": {"Vzz_1e21_V_per_m2": 2.8, "asymmetry": 0.08}, "C7": {"Vzz_1e21_V_per_m2": 5.36, "asymmetry": 0.03}, "C8": {"Vzz_1e21_V_per_m2": 3.35, "asymmetry": 0.96}, "C9": {"Vzz_1e21_V_per_m2": -3.41, "asymmetry": 0.69}, "C10": {"Vzz_1e21_V_per_m2": 3.4, "asymmetry": 0.94}, "C11": {"Vzz_1e21_V_per_m2": 2.84, "asymmetry": 0.28}, "C12": {"Vzz_1e21_V_per_m2": 2.73, "asymmetry": 0.08}, "C13": {"Vzz_1e21_V_per_m2": 5.07, "asymmetry": 0.07}, "H1": {"Vzz_1e21_V_per_m2": 2.58, "asymmetry": 0.01, "isotope": "2H", "quadrupole_coupling_size_MHz": 0.178, "highest_NQR_line_MHz": 0.134}, "H2": {"Vzz_1e21_V_per_m2": 2.76, "asymmetry": 0.1, "isotope": "2H", "quadrupole_coupling_size_MHz": 0.191, "highest_NQR_line_MHz": 0.148}, "H3": {"Vzz_1e21_V_per_m2": 2.9, "asymmetry": 0.06, "isotope": "2H", "quadrupole_coupling_size_MHz": 0.2, "highest_NQR_line_MHz": 0.153}, "H4": {"Vzz_1e21_V_per_m2": 2.91, "asymmetry": 0.05, "isotope": "2H", "quadrupole_coupling_size_MHz": 0.201, "highest_NQR_line_MHz": 0.154}, "H5": {"Vzz_1e21_V_per_m2": 2.77, "asymmetry": 0.08, "isotope": "2H", "quadrupole_coupling_size_MHz": 0.191, "highest_NQR_line_MHz": 0.147}, "H6": {"Vzz_1e21_V_per_m2": 2.69, "asymmetry": 0.09, "isotope": "2H", "quadrupole_coupling_size_MHz": 0.186, "highest_NQR_line_MHz": 0.144}, "H7": {"Vzz_1e21_V_per_m2": 2.75, "asymmetry": 0.08, "isotope": "2H", "quadrupole_coupling_size_MHz": 0.19, "highest_NQR_line_MHz": 0.147}, "H8": {"Vzz_1e21_V_per_m2": 2.96, "asymmetry": 0.1, "isotope": "2H", "quadrupole_coupling_size_MHz": 0.204, "highest_NQR_line_MHz": 0.159}, "H9": {"Vzz_1e21_V_per_m2": 2.83, "asymmetry": 0.07, "isotope": "2H", "quadrupole_coupling_size_MHz": 0.195, "highest_NQR_line_MHz": 0.15}, "H10": {"Vzz_1e21_V_per_m2": 2.79, "asymmetry": 0.09, "isotope": "2H", "quadrupole_coupling_size_MHz": 0.193, "highest_NQR_line_MHz": 0.149}, "H11": {"Vzz_1e21_V_per_m2": 2.88, "asymmetry": 0.06, "isotope": "2H", "quadrupole_coupling_size_MHz": 0.199, "highest_NQR_line_MHz": 0.152}, "H12": {"Vzz_1e21_V_per_m2": 2.8, "asymmetry": 0.1, "isotope": "2H", "quadrupole_coupling_size_MHz": 0.194, "highest_NQR_line_MHz": 0.15}, "O1": {"Vzz_1e21_V_per_m2": 15.5, "asymmetry": 0.3, "Vzz_axis": "at 32° to its shortest bond (to C)", "isotope": "17O", "quadrupole_coupling_size_MHz": 9.61, "highest_NQR_line_MHz": 2.84}, "O2": {"Vzz_1e21_V_per_m2": 14.2, "asymmetry": 0.32, "Vzz_axis": "at 37° to its shortest bond (to C)", "isotope": "17O", "quadrupole_coupling_size_MHz": 8.8, "highest_NQR_line_MHz": 2.59}, "O3": {"Vzz_1e21_V_per_m2": 15.3, "asymmetry": 0.37, "Vzz_axis": "at 33° to its shortest bond (to C)", "isotope": "17O", "quadrupole_coupling_size_MHz": 9.5, "highest_NQR_line_MHz": 2.78}, "O4": {"Vzz_1e21_V_per_m2": -14.9, "asymmetry": 0.04, "Vzz_axis": "at 89° to its shortest bond (to C)", "isotope": "17O", "quadrupole_coupling_size_MHz": 9.25, "highest_NQR_line_MHz": 2.77}, "O5": {"Vzz_1e21_V_per_m2": -14.5, "asymmetry": 0.01, "Vzz_axis": "at 89° to its shortest bond (to C)", "isotope": "17O", "quadrupole_coupling_size_MHz": 8.96, "highest_NQR_line_MHz": 2.69}}}, "ground_state": {"method": "r²SCAN+rVV10", "program": "dft", "energy_above_hull_meV_per_atom": 240, "magnetic_order": "none"}, "notes_on_the_results": {"notes": ["By Löwdin's projections, O1's p orbital along the axis of Vzz holds 1.27 electrons, and the two across it 1.71 each on average; O3's p orbital along the axis of Vzz holds 1.27 electrons, and the two across it 1.71 each on average; O4's p orbital along the axis of Vzz holds 1.81 electrons, and the two across it 1.47 each on average. These counts move charge from anions to cations, so they compare only between sites with like neighbours, and to about 0.03 electron. In our tests such counts followed large changes of a gradient, but not always those of about 10%.", "Where the asymmetry is near 1, Vzz's sign and axis say little.", "The remaining notes are on the crystal's structure and ground state.", "Its volume ends 6% smaller than in the measured structure from which it began. The calculation leaves out thermal and zero-point expansion."]}, "run_times": {"this_property": ["r²SCAN+rVV10 single point with electric field gradients (60 atoms, 72 k-points): 30 s on 16 vCPUs (Intel Xeon).", "r²SCAN+rVV10 single point (60 atoms, 72 k-points): 28 s on 16 vCPUs (AMD EPYC).", "Together these used 15 vCPU-minutes."]}}